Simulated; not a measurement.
{"formula": "Ca3BN3", "space_group": "P4/mmm", "property": "point defect", "of": {"defect": "N on B's site"}, "method": {"name": "HSE06 supercell at one k-point, with the atoms held where r²SCAN left them after a search in PBEsol, and corrected for its size", "program": "VASP 6.6.1, with our DFT code for the band gap and the permittivities, and pydefect 0.10.1 for the correction", "known_error": "This sort of defect wasn't checked systematically, but donors' levels deeper than 0.1 eV were 0.3 eV from measured ones on average, and anion vacancies' 0.5 eV."}, "notes": ["Charges from +2 to −2 were calculated, in a supercell of 56 atoms whose images lie 10.0 Å apart. There, at one mean-value k-point, away from Γ, VASP relaxed 13 defect structures with PBEsol, and then, with r²SCAN, the best at each charge that the defect held. A relaxation stops, often at its first step in the second functional, once it is predicted to gain under 4 meV more in the first or 8 meV in the second, and that gain is counted. One that runs out of steps may have up to 50 meV left. The size correction (after Kumagai and Oba) uses a static permittivity of 14.7 to 16.2 by axis.", "Only the nearest neighbours are listed, so longer bonds may be left out."], "caution": "Some of these results are doubtful; see the notes after them.", "values": {"host_band_gap_eV": 1.33, "stable_charges": [0, -1], "further_charges_may_be_stable": true, "transition_levels": [{"charges": "0/-1", "above_valence_band_eV": 1.24, "below_conduction_band_eV": 0.09}]}, "structure": {"cell": {"a": 3.548, "c": 8.108}, "sites": [["Ca", "1a", 0, 0, 0], ["Ca", "2h", 0.5, 0.5, 0.2771], ["B", "1b", 0, 0, 0.5], ["N", "1c", 0.5, 0.5, 0], ["N", "2g", 0, 0, 0.334]], "relaxed_in": "r²SCAN", "starting_structure": "a measured one from the Crystallography Open Database"}, "ground_state": {"method": "r²SCAN", "program": "our DFT code", "energy_above_hull_meV_per_atom": 0, "magnetic_order": "none"}, "notes_on_the_results": {"notes": ["VASP then ran HSE06 on three of the defect's structures and on the perfect cell, with the atoms held. Those are the states that were stable in r²SCAN or might become so, and the hybrid hasn't tested any other charge. The valence-band top is the perfect cell's highest level, moved by r²SCAN's step from its k-point to the true top, and the gap of 1.3 eV is HSE06's by our DFT code.", "As the Fermi level rises through the gap, the defect's charge goes from 0 to −1. (0/−1) lies 1.24 eV above the valence-band top and 0.09 eV below the conduction-band bottom. No positive state was found to be stable in the gap.", "Counting from the valence-band top, the study from r²SCAN's energies, in the same gap, has (0/−1) at 1.08 eV.", "At a charge of 0, it has 2 N at 1.32 Å, where B had 2 N at 1.35 Å, and lies 0.6 Å off the site. At a charge of −1, with one unpaired electron and 48% of the atoms' spin on one N, it has 2 N at 1.41 Å, where B had 2 N at 1.35 Å, and lies 0.6 Å off the site.", "The study in r²SCAN has this doubt. By a count of its electrons it could be a donor, but no run at a positive charge gave a state that is counted. r²SCAN's valence band lies above HSE06's, and may cover a donor level. So any level near that band may be wrong, and a positive charge may be stable.", "The level (0/−1) lies so near the conduction-band bottom that the charge −1 may not be stable.", "The remaining notes are on the crystal's structure and ground state.", "At its size, the gap in r²SCAN is typically 20 to 40% too narrow, by our tests, and can be under half the real one."]}, "run_times": {"this_property": ["Our DFT code, r²SCAN single point (7 atoms, 100 k-points): 6 s on 4 vCPUs (AMD EPYC).", "Our DFT code, HSE06 single point (7 atoms, 144 k-points): 15 s on 16 vCPUs (AMD EPYC).", "Our DFT code, r²SCAN single point with band energies (7 atoms, 216 k-points, bands at 4 k-points): 6 s on 4 vCPUs (AMD EPYC).", "Our DFT code, r²SCAN DFPT Γ-point phonons, permittivity and Born charges with their ground state (7 atoms, 216 k-points, further k-points of its own for the field's response): 26 s on 16 vCPUs (AMD EPYC).", "pydefect, finite-size charge corrections, 14 runs: 2 to 3 s each on 4 vCPUs (AMD EPYC), summing to 39 s.", "Its runs, timed or not, include those on the perfect crystal, and the semilocal search for the defect's structures."]}}